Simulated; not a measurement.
{"formula": "ZrMnAl2", "space_group": "Cmcm", "property": "orbital make-up of the electronic states", "method": {"name": "r²SCAN, with Löwdin's projections of the states", "program": "our DFT code", "known_error": "In our tests on 61 crystals, our DFT code and VASP agreed within 0.05 eV on a centre and 1 point on a share nine times in ten, but another choice of orbitals often changes a share by 10 to 60% of itself, and typically moves a centre by 0.1 eV, or by 0.3 for an early metal's d and 0.7 for a metal's p."}, "notes": ["Our DFT code projects the states on free atoms' orbitals, made orthogonal by Löwdin's method, and our own script averages over energy, so counts and shares are approximate.", "A shell's centre is the mean energy of the middle 80% of its filled states, over all its element's atoms, and its marks are the means around their 10% and 90% points. Its count includes its share of the bonds, so a formally empty shell has one too.", "Energies are from the Fermi level, and states are counted down to −12 eV, or −17 for Zr 4d and Al 3p. A shell may have gaps between its marks, so its centre is a mean and needn't be a level. Weight in a distant band can pull a mark far out, and the centre too.", "Densities of states are of both spins, and are converged to about 5%, except beside narrow peaks and in dips. Those at the Fermi level are averaged over about 0.1 eV, so beside a steep edge they take in its tail.", "The rest of the states lies in shells that aren't named, such as most elements' outer s, or in no orbital, as between the atoms. Most metals' empty p shells aren't projected on, so their neighbours' counts and shares take in part of that weight.", "The remaining notes are on the crystal's structure and ground state.", "r²SCAN can give a metal moments that are too large, or that the real one lacks, and can choose the wrong order."], "structure": {"cell": {"a": 4.182, "b": 9.891, "c": 6.565}, "sites": [["Zr", "4c", 0, 0.0752, 0.25], ["Mn", "4c", 0, 0.7915, 0.25], ["Al", "8f", 0, 0.3691, 0.0528]], "relaxed_in": "r²SCAN", "starting_structure": "a calculated one from the Alexandria database"}, "values": {"filled_shells": {"Zr 4d": {"electrons_per_atom": 3.1, "centre_eV": -2.13, "lower_mark_eV": -5.2, "upper_mark_eV": -0.6}, "Mn 3d": {"electrons_per_atom": 5.7, "centre_eV": -2.97, "lower_mark_eV": -4.3, "upper_mark_eV": -1.1}, "Al 3p": {"electrons_per_atom": 2.4, "centre_eV": -3.17, "lower_mark_eV": -6.6, "upper_mark_eV": -1.0}}, "states_at_the_fermi_level_per_eV_per_atom": 0.28, "mean_states_per_eV_per_atom_in_ranges_from_the_fermi_level": {"−1.5 to 0 eV": 0.58, "−0.3 to 0 eV": 0.25, "0 to 0.3 eV": 0.4, "0 to 1.5 eV": 0.76}, "shares_at_the_fermi_level_percent": {"Zr 4d": 39, "Mn 3d": 34, "Al 3p": 17, "the rest": 9}, "states_at_the_fermi_level_per_eV_per_atom_of_its_element": {"Zr 4d": 0.44, "Mn 3d": 0.38, "Al 3p": 0.093}}, "ground_state": {"method": "r²SCAN", "program": "our DFT code", "energy_above_hull_meV_per_atom": 70, "magnetic_order": "ferromagnetic"}, "notes_on_the_results": {"notes": ["Within 1.5 eV of the Fermi level the density of states, per eV and atom and averaged over about 0.1 eV, is highest (1.10) at +1.10 eV. Within 1.5 eV of the Fermi level it is lowest (0.23) at −0.25 eV."]}, "run_times": {"this_property": ["Our DFT code, r²SCAN single point with density of states (8 atoms, 486 k-points, 2,890-point k-mesh for the density of states, spin-polarised): 28 s on 16 vCPUs (AMD EPYC)."]}}